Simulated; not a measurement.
{"formula": "Pt2TeS6", "space_group": "P-31m", "property": "orbital make-up of the electronic states", "method": {"name": "r²SCAN+rVV10, with Löwdin's projections of the states", "program": "our DFT code", "known_error": "In our tests on 61 crystals, our DFT code and VASP agreed within 0.05 eV on a centre and 1 point on a share nine times in ten, but another choice of orbitals often changes a share by 10 to 60% of itself, and typically moves a centre by 0.1 eV, or by 0.3 for an early metal's d and 0.7 for a metal's p."}, "notes": ["Our DFT code projects the states on free atoms' orbitals, made orthogonal by Löwdin's method, and our own script averages over energy, so counts and shares are approximate.", "A shell's centre is the mean energy of the middle 80% of its filled states, over all its element's atoms, and its marks are the means around their 10% and 90% points. Its count includes its share of the bonds, so a formally empty shell has one too.", "Energies are from the Fermi level, and states are counted down to −12 eV, or −17 for Te 5s, Te 5p and S 3p. A shell may have gaps between its marks, so its centre is a mean and needn't be a level. Weight in a distant band can pull a mark far out, and the centre too.", "Densities of states are of both spins, and are converged to about 5%, except beside narrow peaks and in dips. Those at the Fermi level are averaged over about 0.1 eV, so beside a steep edge they take in its tail.", "The rest of the states lies in shells that aren't named, such as most elements' outer s, or in no orbital, as between the atoms. Most metals' empty p shells aren't projected on, so their neighbours' counts and shares take in part of that weight.", "These states are calculated without spin–orbit coupling, which would split Pt 5d and Te 5p."], "caution": "The crystal's structure or ground state is in some doubt; see the notes after the results.", "structure": {"cell": {"a": 6.214, "c": 5.688}, "sites": [["Pt", "2c", "1/3", "2/3", 0], ["Te", "1a", 0, 0, 0], ["S", "6k", 0.362, 0, 0.2398]], "relaxed_in": "r²SCAN+rVV10", "starting_structure": "a calculated one from the Alexandria database"}, "values": {"filled_shells": {"Pt 5d": {"electrons_per_atom": 8.3, "centre_eV": -5.13, "lower_mark_eV": -7.1, "upper_mark_eV": -2.8}, "Te 5s": {"electrons_per_atom": 2.0, "centre_eV": -12.12, "lower_mark_eV": -16.3, "upper_mark_eV": -2.3}, "Te 5p": {"electrons_per_atom": 3.0, "centre_eV": null, "lower_mark_eV": null, "upper_mark_eV": -3.1}, "S 3p": {"electrons_per_atom": 4.4, "centre_eV": -4.3, "lower_mark_eV": -7.2, "upper_mark_eV": -1.7}}, "states_at_the_fermi_level_per_eV_per_atom": 0.074, "mean_states_per_eV_per_atom_in_ranges_from_the_fermi_level": {"−1.5 to 0 eV": 0.15, "−0.3 to 0 eV": 0.067, "0 to 0.3 eV": 0.25, "0 to 1.5 eV": 0.6}, "shares_at_the_fermi_level_percent": {"S 3p": 61, "Pt 5d": 26, "Te 5s": 5, "Te 5p": 3, "the rest": 6}, "states_at_the_fermi_level_per_eV_per_atom_of_its_element": {"Pt 5d": 0.087, "Te 5s": 0.031, "Te 5p": 0.017, "S 3p": 0.068}}, "ground_state": {"method": "r²SCAN+rVV10", "program": "our DFT code", "energy_above_hull_meV_per_atom": 97, "magnetic_order": "none"}, "notes_on_the_results": {"notes": ["Part of Te 5p lies far down, among the s bands, which pull its lower mark down to −14.0 eV, and can pull its centre too, which comes out at −6.61 eV, so neither is given as a value.", "Within 1.5 eV of the Fermi level the density of states, per eV and atom and averaged over about 0.1 eV, is highest (1.04) at +0.95 eV. It stays above half of that from +0.28 to +1.13 eV. Unaveraged, it is under 0.002, as in a gap or a very light band, from about −1.38 to −0.93 eV.", "The remaining notes are on the crystal's structure and ground state.", "The ground state's bands, in r²SCAN+rVV10, touch or overlap only slightly, and that functional can close a real gap."]}, "run_times": {"this_property": ["Our DFT code, r²SCAN+rVV10 single point with density of states (9 atoms, 294 k-points, 12×12×12 k-mesh for the density of states): 20 s on 16 vCPUs (AMD EPYC)."]}}